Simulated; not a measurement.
{"formula": "Ti3PdC", "space_group": "I4/mcm", "property": "Bader charges", "method": {"name": "r²SCAN, with Bader's analysis of the density", "program": "our DFT code", "known_error": "In our tests on over 100 crystals, our DFT code's and VASP's mean charges of an element differed by 0.01 e in the median, and by about 0.3 e at most, in perchlorates, where our DFT code's match a calculation with all the electrons."}, "notes": ["A Bader charge is not an oxidation state: in a salt it's usually smaller, and in an alloy it also counts how the atoms share the space.", "Our own script averages the atoms' charges, and gives any maximum of the density on a bond between two like atoms of a non-metal or metalloid to those atoms.", "Electrons between the atoms, as in an electride, count as an atom's unless the density has a maximum there."], "structure": {"cell": {"a": 5.815, "c": 8.395}, "sites": [["Ti", "4a", 0, 0, 0.25], ["Ti", "8h", 0.1956, 0.6956, 0], ["Pd", "4b", 0, 0.5, 0.25], ["C", "4c", 0, 0, 0]], "relaxed_in": "r²SCAN", "starting_structure": "a calculated one, made by putting other elements into a structure from the Materials Project or the Crystallography Open Database and relaxing it with the learned potential PET-OMat"}, "values": {"mean_charges_e": {"Ti": 1.46, "Pd": -2.15, "C": -2.24}, "mean_basin_volumes_Å3": {"Ti": 10.3, "Pd": 26.6, "C": 13.6}}, "ground_state": {"method": "r²SCAN", "program": "our DFT code", "energy_above_hull_meV_per_atom": 11, "magnetic_order": "none"}, "run_times": {"this_property": ["Our DFT code, r²SCAN single point with Bader charges (10 atoms, 600 k-points): 23 s on 4 vCPUs (AMD EPYC)."]}}